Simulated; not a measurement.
{"formula": "P2S7", "space_group": "P2_1/c", "property": "dielectric response", "method": {"name": "r²SCAN perturbation theory for the field, and r²SCAN+rVV10 finite displacements for the vibrations, at 0 K", "program": "dft", "known_error": "In our tests against measurements, in r²SCAN, electronic permittivities of main-group and closed-shell compounds were typically 4% too high (65 crystals), and static ones under 20 were 4% off (85, mostly measured at room temperature)."}, "notes": ["The indices and the reflectance, at normal incidence, hold well below the gap and above the vibrations, and the polarisability is by Clausius and Mossotti's relation. A single permittivity is a mean over directions, and the single index and the reflectance follow from the mean electronic permittivity. The principal indices are listed lowest first, and the birefringence is their spread.", "Tensors have x along a and y in the plane of a and b, and a Born tensor is that of the atom at its site's listed position, with a row for each direction of the field. An element's sites are numbered in the structure's order.", "The listed frequencies are harmonic, at Γ and transverse, with each degenerate set given once. Stability away from Γ wasn't calculated.", "The remaining notes are on the crystal's structure and ground state.", "The gap in r²SCAN+rVV10 is typically 20 to 30% too narrow, by our tests."], "structure": {"cell": {"a": 6.506, "b": 10.755, "c": 12.64, "beta": 93.64}, "sites": [["P", "4e", 0.02, 0.1824, 0.1005], ["P", "4e", 0.3432, 0.7059, 0.8197], ["S", "4e", 0.0325, 0.6461, 0.8224], ["S", "4e", 0.0766, 0.2204, 0.9414], ["S", "4e", 0.1533, 0.6571, 0.1058], ["S", "4e", 0.2336, 0.0708, 0.1548], ["S", "4e", 0.2875, 0.6205, 0.3942], ["S", "4e", 0.404, 0.7404, 0.6605], ["S", "4e", 0.4476, 0.0969, 0.6187]], "relaxed_in": "r²SCAN+rVV10", "starting_structure": "a calculated one from the Materials Project"}, "values": {"static_permittivity": 6.0, "electronic_permittivity": 4.95, "ionic_permittivity": 1.05, "refractive_index": 2.23, "principal_refractive_indices": [2.049, 2.199, 2.412], "birefringence": 0.363, "reflectance_below_the_gap": 0.144, "electronic_polarisability_Å3_per_formula_unit": 29.9, "static_permittivity_tensor": [[6.85, 0, 0.09], [0, 4.65, 0], [0.09, 0, 6.49]], "electronic_permittivity_tensor": [[5.58, 0, 0.42], [0, 4.2, 0], [0.42, 0, 5.08]], "born_charges_e": [{"site": "P1", "mean": 2.55, "tensor": [[3.02, -1.57, 0.34], [-1.53, 1.87, -0.04], [-0.77, 0.06, 2.74]]}, {"site": "P2", "mean": 2.58, "tensor": [[3.22, -1.59, 0.58], [-1.17, 1.79, -0.05], [-0.7, 0.13, 2.74]]}, {"site": "S1", "mean": -0.71, "tensor": [[-0.84, 0.53, 0.11], [0.4, -0.51, -0.04], [0.61, -0.34, -0.78]]}, {"site": "S2", "mean": -0.55, "tensor": [[-0.49, 0.3, 0.06], [0.12, -0.33, -0.15], [0.1, 0.27, -0.81]]}, {"site": "S3", "mean": 0.28, "tensor": [[0.52, -0.19, 0.11], [-0.07, 0.4, -0.02], [0.54, -0.12, -0.08]]}, {"site": "S4", "mean": -1.42, "tensor": [[-1.97, 1.0, -0.6], [0.72, -1.17, 0.42], [-0.17, 0.44, -1.12]]}, {"site": "S5", "mean": -0.81, "tensor": [[-0.83, -0.59, 0.14], [-0.49, -0.78, 0.22], [0.66, 0.44, -0.82]]}, {"site": "S6", "mean": -0.55, "tensor": [[-0.49, 0.17, 0.04], [0.07, -0.36, -0.11], [0.04, 0.16, -0.81]]}, {"site": "S7", "mean": -1.36, "tensor": [[-2.15, -1.02, -0.79], [-0.66, -0.89, -0.32], [-0.32, -0.31, -1.05]]}], "infrared_active_frequencies_cm-1": [42, 45, 54, 65, 71, 81, 89, 94, 97, 112, 121, 124, 133, 139, 158, 161, 164, 169, 176, 177, 207, 208, 224, 227, 237, 251, 254, 265, 267, 276, 276, 365, 368, 378, 380, 401, 406, 412, 428, 473, 477, 491, 501, 527, 529, 542, 546, 670, 674, 697, 706], "permittivity_that_each_adds": [0.0, 0.01, 0.0, 0.0, 0.05, 0.0, 0.0, 0.0, 0.0, 0.0, 0.01, 0.01, 0.09, 0.08, 0.0, 0.0, 0.02, 0.01, 0.1, 0.0, 0.02, 0.0, 0.0, 0.0, 0.01, 0.0, 0.0, 0.05, 0.0, 0.0, 0.0, 0.02, 0.01, 0.0, 0.0, 0.0, 0.12, 0.0, 0.0, 0.0, 0.0, 0.14, 0.02, 0.0, 0.0, 0.01, 0.01, 0.06, 0.17, 0.0, 0.0], "other_optical_frequencies_cm-1": [24, 36, 36, 40, 51, 56, 65, 74, 79, 88, 93, 95, 113, 119, 125, 133, 140, 154, 160, 162, 172, 174, 176, 201, 207, 226, 227, 237, 251, 253, 268, 268, 277, 279, 365, 368, 379, 380, 400, 406, 411, 427, 474, 476, 492, 505, 524, 526, 543, 547, 671, 677, 700, 703], "highest_polar_longitudinal_frequency_cm-1": 706}, "ground_state": {"method": "r²SCAN+rVV10", "program": "dft", "energy_above_hull_meV_per_atom": 0, "magnetic_order": "none"}, "notes_on_the_results": {"notes": ["Of the 1.05 that the ions add to the mean permittivity, 0.17 comes from the vibration at 674 cm⁻¹ (kinetic energy 57% P and 43% S), 0.14 from that at 491 cm⁻¹ (57% S and 43% P) and 0.12 from that at 406 cm⁻¹ (84% S and 16% P). The lowest vibration that adds 0.1 or more is at 176 cm⁻¹ (88% S and 12% P), and adds 0.10. The polar vibrations' mean frequency, weighted by what each adds and taken over inverse squares, is 188 cm⁻¹. That leaves out those under 71 cm⁻¹, which together add only 0.01.", "The lowest optical vibration's kinetic energy is 78% S and 22% P, and the highest one's 62% P and 38% S.", "The structure's symmetry forbids piezoelectricity."]}, "run_times": {"this_property": ["r²SCAN+rVV10 finite-difference Γ-point phonons with their ground state (36 atoms, 24 k-points): 11 min on 16 vCPUs (AMD EPYC).", "r²SCAN DFPT permittivity and Born charges with their ground state (36 atoms, 24 k-points, further k-points of its own for the field's response): 60 s on 16 vCPUs (AMD EPYC).", "Together these used 3.1 vCPU-hours."]}}